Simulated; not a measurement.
{"formula": "Sb1.917Cr0.083S3", "space_group": "Pnma", "property": "random alloy", "of": {"alloy": "(Sb1-xCrx)2S3", "x": 0.042}, "method": {"name": "r²SCAN+rVV10 on a special quasirandom cell of 60 atoms, at 0 K and without the entropy of mixing; the gap is HSE06's without spin–orbit coupling, from that cell's highest filled level to its lowest empty one", "program": "The DFT code, and icet 4.0 for the arrangement", "known_error": "In our tests on 44 magnetic insulators of 3d metals, HSE06 missed the measured gap, mostly an edge of absorption, by 0.7 eV on average, and was usually too wide."}, "notes": ["The gap is that of one small arrangement, whose outermost levels may lie on a few atoms, so it can differ in a larger cell.", "In our tests two codes' mixing energies differed by up to 1.3 meV per atom, which here would be 0.08 eV in the interaction parameter.", "Without a U, r²SCAN's gap in a compound with moments on an open d shell can be several times too narrow, or missing.", "HSE06 can hold up the moments of an open d shell, and open a false gap in a compound that is really a metal, or make a real gap far too wide.", "r²SCAN+rVV10 can choose the wrong magnetic order for an end member, or give one to a crystal that really has none.", "Spin–orbit coupling is left out, which may narrow the gap.", "The cell holds a single Cr atom, so it shows an isolated impurity and no clusters.", "The distances are means over each shared site's 3 or 5 nearest atoms.", "Cr could take 2 kinds of site, and which it prefers wasn't sought."], "values": {"band_gap_eV": 1.69, "mixing_energy_meV_per_atom": 10.3, "interaction_parameter_eV_per_shared_site": 0.644, "formation_energy_eV_per_atom": -0.333, "net_spin_moment_μB_per_atom": 0.05, "mean_sizes_of_spin_moments_in_atomic_spheres_μB": {"Cr": 2.74}, "density_g_per_cm3": 4.55, "volume_Å3_per_atom": 24.4, "volume_above_vegards_law_percent": -0.3, "mean_nearest_neighbour_distances_Å": {"Sb–S": 2.67, "Cr–S": 2.41}}, "structure": {"cell": {"a": 11.575, "b": 3.827, "c": 11.016}, "sites": [[{"Sb": 0.958, "Cr": 0.042}, "4c", 0.0249, 0.25, 0.1678], [{"Sb": 0.958, "Cr": 0.042}, "4c", 0.3515, 0.25, 0.9596], ["S", "4c", 0.0468, 0.25, 0.6287], ["S", "4c", 0.2048, 0.25, 0.3035], ["S", "4c", 0.378, 0.25, 0.5556]], "relaxed_in": "r²SCAN+rVV10", "starting_structure": "one between the relaxed Sb2S3 and Cr2S3, both begun in the structure of Sb2S3, which is a measured one from the Crystallography Open Database"}, "ground_state": {"method": "r²SCAN+rVV10", "program": "dft", "energy_above_hull_meV_per_atom": 19}, "notes_on_the_results": {"notes": ["Cr2S3 relaxes far from this structure, into space group Pmc2_1, and the mixing energy and Vegard's law are taken from that form.", "Among measured and predicted phases the hull is of Sb2S3 (Pnma) and CrSbS3 (Pnma), and lies 9 meV per atom below those end members.", "The cell's spins were started in the ferromagnetic order that was found for Cr2S3. No other start was tried, so a lower state may exist, and a real alloy's spins may be disordered. The mixing energy is taken from each end member's own lowest state, which for Sb2S3 has no moments.", "One atom has most of the cell's spin, so the net moment is an isolated impurity's, and tells of no order.", "The structure is the supercell's average, in Sb2S3's symmetry, and the atoms lie up to 0.52 Å from its sites. A learned potential took the relaxation's first steps, and DFT finished it.", "The formation energy is relative to rhombohedral Sb, antiferromagnetic bcc Cr and orthorhombic S₈."]}, "run_times": {"this_property": ["r²SCAN+rVV10 single point, 2 runs (20 atoms): 5 s (12 k-points) and 15 s (20 k-points, spin-polarised) on 4 vCPUs (AMD EPYC).", "r²SCAN+rVV10 relaxation, 2 runs (20 atoms): 28 s (90 k-points, 5 steps) and 39 s (20 k-points, 8 steps) on 4 vCPUs.", "r²SCAN+rVV10 single point with band energies, 2 runs (20 atoms, 20 k-points): 4 s (bands at 17 k-points) and 9 s (bands at 59 k-points) on 16 vCPUs (AMD EPYC).", "r²SCAN+rVV10 single point with band energies, 2 runs (20 atoms, 20 k-points, bands at 8 k-points): 7 to 8 s each on 4 vCPUs (AMD EPYC).", "r²SCAN+rVV10+SOC single point with band energies (20 atoms, 12 k-points, bands at 13 k-points): 11 s on 16 vCPUs (AMD EPYC).", "The learned potential PET-OMat, first guess at the structure, which DFT may not use (20 atoms): 11 s on 4 vCPUs (Intel Xeon).", "r²SCAN+rVV10 single point, 4 runs (20 atoms): from 10 s (20 k-points, spin-polarised) to 24 s (32 k-points, spin-polarised, light settings) on 4 vCPUs, summing to 68 s.", "r²SCAN+rVV10 single point, 80 runs (spin-polarised): from 4 s (20 atoms, 36 k-points, light settings) to 8.6 min (60 atoms, 72 k-points) on 16 vCPUs, summing to 25 min.", "r²SCAN+rVV10 relaxation, 21 runs (spin-polarised): from 12 s (20 atoms, 96 k-points, 2 steps) to 6.8 min (60 atoms, 36 k-points, 4 steps) on 16 vCPUs, summing to 27 min.", "r²SCAN+rVV10 single point with band energies, 6 runs (spin-polarised): from 68 s (20 atoms, 224 k-points, bands at 34 k-points) to 9.3 min (60 atoms, 72 k-points, bands at 7 k-points) on 16 vCPUs (Intel Xeon), summing to 23 min.", "The learned potential PET-OMat, relaxations of the shaken end members, with the choice of their supercell (60 atoms): 27 s on 4 vCPUs (Intel Xeon).", "icet and the learned potential PET-OMat, search for a special quasirandom structure, and its relaxation to start DFT from (60 atoms): 43 s on 4 vCPUs (Intel Xeon).", "r²SCAN+rVV10 relaxation, unconverged (60 atoms, 36 k-points, spin-polarised, 6 steps): 24 min on 16 vCPUs (Intel Xeon).", "HSE06 single point with band energies (60 atoms, 4 k-points, bands at 1 k-point, spin-polarised): 3.1 min on 32 vCPUs (Intel Xeon).", "PBEsol+U single point (60 atoms, 4 k-points, spin-polarised): 27 s on 16 vCPUs (Intel Xeon).", "HSE06 single point (60 atoms, 4 k-points, spin-polarised): 76 s on 32 vCPUs (AMD EPYC).", "Together these used 29 vCPU-hours.", "Of these, the runs added for a random alloy's supercell (methods run: r²SCAN+rVV10, a learned potential, HSE06, PBEsol+U) used 29 vCPU-hours.", "A calculation may also rest on runs that weren't added for it.", "Its runs, timed or not, include those on its pure end members."]}}